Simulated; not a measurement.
{"formula": "NaErGeO4", "space_group": "Pnma", "property": "Bader charges", "method": {"name": "r²SCAN, with Bader's analysis of the density", "program": "our DFT code", "known_error": "In our tests on ten compounds of lanthanides with 4f in the core, our DFT code's charge on the lanthanide was 0.03 to 0.08 e higher than VASP's, and no other element's differed by more."}, "notes": ["A Bader charge is not an oxidation state: in a salt it's usually smaller, and in an alloy it also counts how the atoms share the space.", "Our own script averages the atoms' charges, and gives any maximum of the density on a bond between two like atoms of a non-metal or metalloid to those atoms.", "The remaining notes are on the crystal's structure and ground state.", "Er is calculated as trivalent, with its 4f electrons held in the core, so their moment and levels are left out. Its PAW file is pslibrary's, regenerated with an added f projector that was set by agreement with VASP.", "The gap in r²SCAN is usually too narrow, but the 4f levels that are left out, above all Pr's and Tb's, can really lie inside a wide gap, and make the real one narrower still."], "values": {"mean_charges_e": {"Na": 0.88, "Er": 2.25, "Ge": 2.41, "O": -1.39}, "mean_basin_volumes_Å3": {"Na": 8.3, "Er": 13.2, "Ge": 8.0, "O": 16.3}}, "structure": {"cell": {"a": 11.321, "b": 6.376, "c": 5.243}, "sites": [["Na", "4a", 0, 0, 0], ["Er", "4c", 0.2231, 0.25, 0.4955], ["Ge", "4c", 0.4026, 0.25, 0.0544], ["O", "4c", 0.0463, 0.25, 0.3261], ["O", "4c", 0.3893, 0.25, 0.7263], ["O", "8d", 0.1744, 0.5409, 0.709]], "relaxed_in": "r²SCAN", "starting_structure": "a calculated one from the Materials Project"}, "ground_state": {"method": "r²SCAN", "program": "our DFT code", "energy_above_hull_meV_per_atom": 0, "magnetic_order_without_4f_moments": "none"}, "run_times": {"this_property": ["Our DFT code, r²SCAN single point with Bader charges (28 atoms, 108 k-points): 18 s on 16 vCPUs (AMD EPYC)."]}}